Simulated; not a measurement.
{"formula": "Ca2Pd5Si3", "space_group": "Ibam", "property": "plasma frequency and Fermi velocity", "method": {"name": "r²SCAN", "program": "The DFT code and BoltzTraP2 26.3.1", "known_error": "In our tests on 28 metals, its plasma frequencies missed the measured ones by 13% in the median and were mostly too high, most of all in the magnets Fe and FeSn, at 1.7 and 2.6 times the measured."}, "notes": ["BoltzTraP2 interpolated the bands from 1718 irreducible k-points. The sums over the Fermi surface are at 300 K, without spin–orbit coupling. The plasma frequency is Drude's, unscreened. All electrons are taken to have one mean free path λ, which isn't calculated. Correlations that make electrons heavier are left out."], "values": {"plasma_frequency_eV": 3.31, "rms_fermi_velocity_1e5_m_per_s": 4.4, "resistivity_times_mean_free_path_1e-16_ohm_m2": 21.1, "lowest_plasma_frequency_eV": 2.41, "highest_plasma_frequency_eV": 4.29, "resistivity_times_mean_free_path_along_best_axis_1e-16_ohm_m2": 13.2, "resistivity_times_mean_free_path_along_worst_axis_1e-16_ohm_m2": 36.8}, "structure": {"cell": {"a": 9.368, "b": 12.266, "c": 6.267}, "sites": [["Ca", "8j", 0.2518, 0.1314, 0], ["Pd", "4a", 0, 0, 0.25], ["Pd", "8g", 0, 0.2318, 0.25], ["Pd", "8j", 0.1276, 0.3912, 0], ["Si", "4b", 0.5, 0, 0.25], ["Si", "8j", 0.1224, 0.8775, 0]], "relaxed_in": "r²SCAN", "starting_structure": "a calculated one from the Alexandria database"}, "ground_state": {"method": "r²SCAN", "program": "dft", "energy_above_hull_meV_per_atom": 58, "magnetic_order": "none"}, "notes_on_the_results": {"notes": ["The plasma frequency is 4.29 eV along c, 2.94 along a and 2.41 along b, with a root mean square of 3.31. On their own k-mesh, these sums have 0.39 states per eV and atom at the Fermi level.", "The resistivity times λ is 13.2 × 10⁻¹⁶ Ω m² along c, 25.4 along a and 36.8 along b, with a harmonic mean of 21.1."]}, "run_times": {"this_property": ["r²SCAN single point with band energies, 11 runs (20 atoms, 160 k-points): from 19 s (bands at 51 k-points) to 1.9 min (bands at 573 k-points) on 16 vCPUs (Intel Xeon), summing to 14 min.", "BoltzTraP2, band interpolation and Boltzmann transport, 5 runs (20 atoms, 10 bands): from 2 s (51 irreducible k-points) to 16 s (1,718 irreducible k-points) on 4 vCPUs (Intel Xeon), summing to 29 s.", "Together these used 3.7 vCPU-hours."]}}